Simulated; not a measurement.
{"formula": "Nb2Ni2In", "space_group": "P4_2/mnm", "property": "relaxed structure and formation energy", "method": {"name": "r²SCAN", "program": "dft", "known_error": "On alloys and other crystals with few anions or none in our tests, it missed measured formation enthalpies by 0.05 eV per atom and volumes by 1.5% on average. Its competing phases and elements may have used any of our builds. Put on one zero, their energies agreed within 0.13 meV per atom in nine of ten, but about one magnetic run in fifty ended in another state."}, "notes": ["A learned potential took the relaxation's first steps, and DFT finished it. No distortion of lower symmetry was looked for, except any that an order of spins or orbitals brings, so the crystal may be unstable against one.", "The hull is built from a list of measured and predicted phases of these elements, in the same method. Most of those were relaxed by a learned potential and then loosely by DFT, which in a few left the potential's cell as it was.", "In our tests the cohesive energies of 22 transition metals missed by 0.4 eV per atom on average, and a compound carries its elements' errors in proportion.", "The states at the Fermi level are averaged over about 0.1 eV.", "A label such as Nb1 counts that element's sites, in the structure's order.", "The formation energy is relative to bcc Nb, ferromagnetic fcc Ni and tetragonal In.", "Our list of phases has no other structure of this formula, so none was compared."], "values": {"formation_energy_eV_per_atom": -0.256, "energy_above_hull_meV_per_atom": 0, "cohesive_energy_eV_per_atom": 5.17, "band_gap_eV": 0.0, "states_at_fermi_level_per_eV_per_atom": 0.58, "unenhanced_sommerfeld_coefficient_mJ_per_K2_per_mol_of_atoms": 1.37, "density_g_per_cm3": 9.08, "volume_Å3_per_atom": 15.28, "magnetic_order": "none", "dimensions_of_bonding": 3, "is_polar": false, "nearest_neighbours_Å": {"Ni–Ni": 2.46, "Nb–Ni": 2.57, "Ni–In": 2.74}, "neighbours": {"Nb1": "6 Ni (2 at 2.57 and 4 at 2.70 Å), 5 Nb (1 at 2.82, 2 at 3.25 and 2 at 3.30 Å) and 4 In at 3.10 Å", "Nb2": "6 Ni (4 at 2.59 and 2 at 2.62 Å), 4 In at 2.97 Å and 4 Nb (2 at 3.25 and 2 at 3.30 Å)", "Ni": "2 Ni at 2.46 and 2.54 Å, 6 Nb at 2.57 to 2.70 Å and 2 In at 2.74 Å", "In": "4 Ni at 2.74 Å, 8 Nb (4 at 2.97 and 4 at 3.10 Å) and 2 In at 3.21 Å"}, "lowest_mixture_of_other_formulas": [{"formula": "Nb7Ni6", "space_group": "R-3m", "share_of_atoms": 0.485, "formation_energy_eV_per_atom": -0.21, "structure_is_from": "the Materials Project"}, {"formula": "Nb2In5", "space_group": "P4/mbm", "share_of_atoms": 0.28, "formation_energy_eV_per_atom": -0.135, "structure_is_by_analogy": true}, {"formula": "NbNi3", "space_group": "Pmmn", "share_of_atoms": 0.235, "formation_energy_eV_per_atom": -0.281, "structure_is_from": "the Materials Project"}], "energy_above_that_mixture_meV_per_atom": -50}, "structure": {"cell": {"a": 6.896, "c": 6.426}, "sites": [["Nb", "4f", 0.1445, 0.1445, 0], ["Nb", "4g", 0.3058, 0.6942, 0], ["Ni", "8j", 0.3738, 0.3738, 0.1976], ["In", "4d", 0, 0.5, 0.25]], "relaxed_in": "r²SCAN", "before_relaxation": {"source": "a guess, made by putting other elements into another crystal's structure, and relaxing or resizing it with learned potentials", "space_group": "P4_2/mnm", "cell": {"a": 6.927, "c": 6.416}, "sites": [["Nb", "4f", 0.1443, 0.1443, 0], ["Nb", "4g", 0.3038, 0.6962, 0], ["Ni", "8j", 0.375, 0.375, 0.195], ["In", "4d", 0, 0.5, 0.25]]}}, "notes_on_the_results": {"notes": ["The relaxed crystal is itself among the listed phases, one built by analogy with a form of Zr₂Ni₂In.", "No lower state came from starting with parallel or opposed spins."]}, "run_times": {"relaxation_and_ground_state": ["The learned potential PET-OMat, first guess at the structure, which DFT may not use (20 atoms): 13 s on 4 vCPUs (AMD EPYC).", "r²SCAN single point, 6 runs (20 atoms): from 9 s (108 k-points, light settings) to 96 s (108 k-points, spin-polarised, light settings) on 4 vCPUs, summing to 3.9 min.", "r²SCAN single point, 6 runs: from 12 s (20 atoms, 288 k-points) to 1.8 min (40 atoms, 54 k-points, spin-polarised, light settings) on 16 vCPUs, summing to 4.4 min.", "r²SCAN relaxation (20 atoms, 128 k-points, 5 steps): 9 s on 16 vCPUs (AMD EPYC).", "r²SCAN single point with band energies (20 atoms, 150 k-points, bands at 98 k-points): 16 s on 16 vCPUs (Intel Xeon).", "Together these used 93 vCPU-minutes."]}}